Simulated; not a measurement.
{"formula": "Y2Pt3InSi4", "space_group": "P-4m2", "property": "orbital make-up of the electronic states", "method": {"name": "r²SCAN, with Löwdin's projections of the states", "program": "our DFT code", "known_error": "In our tests on 61 crystals, our DFT code and VASP agreed within 0.05 eV on a centre and 1 point on a share nine times in ten, but another choice of orbitals often changes a share by 10 to 60% of itself, and typically moves a centre by 0.1 eV, or by 0.3 for an early metal's d and 0.7 for a metal's p."}, "notes": ["Our DFT code projects the states on free atoms' orbitals, made orthogonal by Löwdin's method, and our own script averages over energy, so counts and shares are approximate.", "A shell's centre is the mean energy of the middle 80% of its filled states, over all its element's atoms, and its marks are the means around their 10% and 90% points. Its count includes its share of the bonds, so a formally empty shell has one too.", "Energies are from the Fermi level, and states are counted down to −12 eV, or −17 for Y 4d, In 5s, In 5p and Si 3p. A shell may have gaps between its marks, so its centre is a mean and needn't be a level. Weight in a distant band can pull a mark far out, and the centre too.", "Densities of states are of both spins, and are converged to about 5%, except beside narrow peaks and in dips. Those at the Fermi level are averaged over about 0.1 eV, so beside a steep edge they take in its tail.", "The rest of the states lies in shells that aren't named, such as most elements' outer s, or in no orbital, as between the atoms. Most metals' empty p shells aren't projected on, so their neighbours' counts and shares take in part of that weight.", "The d shell of Y is wide enough to take in part of the neighbours' states, so its weight in the filled states and at the Fermi level can be too high.", "These states are calculated without spin–orbit coupling, which would split In 5p and Pt 5d."], "values": {"filled_shells": {"Y 4d": {"electrons_per_atom": 2.2, "centre_eV": -3.01, "lower_mark_eV": -8.3, "upper_mark_eV": -0.6}, "Pt 5d": {"electrons_per_atom": 8.9, "centre_eV": -4.69, "lower_mark_eV": -6.8, "upper_mark_eV": -2.3}, "In 5s": {"electrons_per_atom": 0.9, "centre_eV": -7.81, "lower_mark_eV": -11.1, "upper_mark_eV": -2.9}, "In 5p": {"electrons_per_atom": 2.2, "centre_eV": -5.01, "lower_mark_eV": -9.7, "upper_mark_eV": -1.3}, "Si 3p": {"electrons_per_atom": 2.9, "centre_eV": -4.31, "lower_mark_eV": -7.9, "upper_mark_eV": -1.1}}, "states_at_the_fermi_level_per_eV_per_atom": 0.26, "mean_states_per_eV_per_atom_in_ranges_from_the_fermi_level": {"−1.5 to 0 eV": 0.35, "−0.3 to 0 eV": 0.26, "0 to 0.3 eV": 0.25, "0 to 1.5 eV": 0.25}, "shares_at_the_fermi_level_percent": {"Y 4d": 31, "Si 3p": 28, "Pt 5d": 17, "In 5p": 5, "In 5s": 1, "the rest": 18}, "states_at_the_fermi_level_per_eV_per_atom_of_its_element": {"Y 4d": 0.41, "Pt 5d": 0.15, "In 5s": 0.023, "In 5p": 0.12, "Si 3p": 0.19}}, "structure": {"cell": {"a": 4.156, "c": 10.376}, "sites": [["Y", "2g", 0, 0.5, 0.2607], ["Pt", "1a", 0, 0, 0], ["Pt", "2g", 0, 0.5, 0.6195], ["In", "1b", 0.5, 0.5, 0], ["Si", "1c", 0.5, 0.5, 0.5], ["Si", "1d", 0, 0, 0.5], ["Si", "2g", 0, 0.5, 0.8464]], "relaxed_in": "r²SCAN", "starting_structure": "a calculated one from the Alexandria database"}, "ground_state": {"method": "r²SCAN", "program": "our DFT code", "energy_above_hull_meV_per_atom": 53, "magnetic_order": "none"}, "notes_on_the_results": {"notes": ["Within 1.5 eV of the Fermi level the density of states, per eV and atom and averaged over about 0.1 eV, is highest (0.53) at the lower end of that range. Within 1.5 eV of the Fermi level it is lowest (0.18) at +0.80 eV."]}, "run_times": {"this_property": ["Our DFT code, r²SCAN single point with density of states (10 atoms, 324 k-points, 1,792-point k-mesh for the density of states): 26 s on 16 vCPUs (AMD EPYC)."]}}